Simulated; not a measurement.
{"formula": "Ti2Ir3Ga2", "space_group": "R-3m", "property": "orbital make-up of the electronic states", "method": {"name": "r²SCAN, with Löwdin's projections of the states", "program": "our DFT code", "known_error": "In our tests on 61 crystals, our DFT code and VASP agreed within 0.05 eV on a centre and 1 point on a share nine times in ten, but another choice of orbitals often changes a share by 10 to 60% of itself, and typically moves a centre by 0.1 eV, or by 0.3 for an early metal's d and 0.7 for a metal's p."}, "notes": ["Our DFT code projects the states on free atoms' orbitals, made orthogonal by Löwdin's method, and our own script averages over energy, so counts and shares are approximate.", "A shell's centre is the mean energy of the middle 80% of its filled states, over all its element's atoms, and its marks are the means around their 10% and 90% points. Its count includes its share of the bonds, so a formally empty shell has one too.", "Energies are from the Fermi level, and states are counted down to −12 eV, or −17 for Ti 3d, Ga 4s and Ga 4p. A shell may have gaps between its marks, so its centre is a mean and needn't be a level. Weight in a distant band can pull a mark far out, and the centre too.", "Densities of states are of both spins, and are converged to about 5%, except beside narrow peaks and in dips. Those at the Fermi level are averaged over about 0.1 eV, so beside a steep edge they take in its tail.", "The rest of the states lies in shells that aren't named, such as most elements' outer s, or in no orbital, as between the atoms. Most metals' empty p shells aren't projected on, so their neighbours' counts and shares take in part of that weight.", "These states are calculated without spin–orbit coupling, which would split Ir 5d."], "values": {"filled_shells": {"Ti 3d": {"electrons_per_atom": 2.8, "centre_eV": -3.04, "lower_mark_eV": -5.7, "upper_mark_eV": -0.8}, "Ir 5d": {"electrons_per_atom": 8.0, "centre_eV": -3.54, "lower_mark_eV": -5.5, "upper_mark_eV": -1.6}, "Ga 4s": {"electrons_per_atom": 1.1, "centre_eV": -7.37, "lower_mark_eV": -9.7, "upper_mark_eV": -2.7}, "Ga 4p": {"electrons_per_atom": 2.3, "centre_eV": -3.94, "lower_mark_eV": -7.7, "upper_mark_eV": -1.0}}, "states_at_the_fermi_level_per_eV_per_atom": 0.26, "mean_states_per_eV_per_atom_in_ranges_from_the_fermi_level": {"−1.5 to 0 eV": 0.44, "−0.3 to 0 eV": 0.26, "0 to 0.3 eV": 0.3, "0 to 1.5 eV": 0.84}, "shares_at_the_fermi_level_percent": {"Ti 3d": 32, "Ir 5d": 28, "Ga 4p": 17, "Ga 4s": 4, "the rest": 19}, "states_at_the_fermi_level_per_eV_per_atom_of_its_element": {"Ti 3d": 0.3, "Ir 5d": 0.17, "Ga 4s": 0.036, "Ga 4p": 0.16}}, "structure": {"cell": {"a": 4.325, "c": 20.324}, "sites": [["Ti", "6c", 0, 0, 0.3848], ["Ir", "3a", 0, 0, 0], ["Ir", "6c", 0, 0, 0.2544], ["Ga", "6c", 0, 0, 0.1295]], "relaxed_in": "r²SCAN", "starting_structure": "a calculated one from the Alexandria database"}, "ground_state": {"method": "r²SCAN", "program": "our DFT code", "energy_above_hull_meV_per_atom": 86, "magnetic_order": "none"}, "notes_on_the_results": {"notes": ["Within 1.5 eV of the Fermi level the density of states, per eV and atom and averaged over about 0.1 eV, is highest (1.72) at +1.30 eV. Within 1.5 eV of the Fermi level it is lowest (0.26) at −0.10 eV."]}, "run_times": {"this_property": ["Our DFT code, r²SCAN single point with density of states (7 atoms, 10×10×10 k-mesh, 18×18×18 k-mesh for the density of states): 26 s on 16 vCPUs (AMD EPYC)."]}}